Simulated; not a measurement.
{"formula": "MnIrAsO6", "space_group": "P-31c", "property": "plasma frequency and Fermi velocity", "method": {"name": "r²SCAN+U (U = 1.7 eV on Mn)", "program": "The DFT code and BoltzTraP2 26.3.1", "known_error": "In our tests on 28 metals, its plasma frequencies missed the measured ones by 13% in the median and were mostly too high, most of all in the magnets Fe and FeSn, at 1.7 and 2.6 times the measured."}, "notes": ["BoltzTraP2 interpolated the bands from 884 irreducible k-points. The sums over the Fermi surface are at 300 K, without spin–orbit coupling. The plasma frequency is Drude's, unscreened. All electrons are taken to have one mean free path λ, which isn't calculated. Correlations that make electrons heavier are left out.", "These figures depend on the U, and this method can leave a real Mott insulator metallic.", "These are the figures of the magnetic order that is given, and can change much with that order.", "The remaining notes are on the crystal's structure and ground state.", "The magnetic orders were compared without spin–orbit coupling, which is strong on Ir, and can change which is lowest.", "r²SCAN+U can choose the wrong magnetic order, or give one to a crystal that really has none."], "caution": "Some of these results are doubtful; see the notes after them.", "structure": {"cell": {"a": 4.996, "c": 8.939}, "sites": [["Mn", "2b", 0, 0, 0], ["Ir", "2c", "1/3", "2/3", 0.25], ["As", "2d", "2/3", "1/3", 0.25], ["O", "12i", 0.0168, 0.3658, 0.636]], "relaxed_in": "r²SCAN+U (U = 1.7 eV on Mn)", "starting_structure": "a calculated one from the Alexandria database"}, "values": {"plasma_frequency_eV": 1.13, "rms_fermi_velocity_1e5_m_per_s": 1.82, "resistivity_times_mean_free_path_1e-16_ohm_m2": 77.9, "lowest_plasma_frequency_eV": 0.59, "highest_plasma_frequency_eV": 1.32, "resistivity_times_mean_free_path_along_best_axis_1e-16_ohm_m2": 59.0, "resistivity_times_mean_free_path_along_worst_axis_1e-16_ohm_m2": 217, "spin_polarisation_of_current_percent": 100}, "ground_state": {"method": "r²SCAN+U", "program": "dft", "energy_above_hull_meV_per_atom": 78, "magnetic_order": "ferrimagnetic"}, "notes_on_the_results": {"notes": ["The plasma frequency is 1.32 eV in the ab plane and 0.59 along c, with a root mean square of 1.13.", "The resistivity times λ is 59.0 × 10⁻¹⁶ Ω m² in the ab plane and 217 along c, with a harmonic mean of 77.9.", "The mean plasma frequency is 1.13 eV for the majority spin and 0.00 eV for the minority spin, which add in squares. In these sums the two spins have 0.16 and 0.00 states per eV and atom. With one relaxation time, the current's spin polarisation is 100%, in favour of the majority spin.", "In this method it has few carriers, whose number rests on a slight overlap of the bands, so these figures are only rough.", "The remaining notes are on the crystal's structure and ground state.", "The crystal comes out as a metal with its U, which suits insulators: a U favours moments, and an order of charges or orbitals that would open a gap can be missed."]}, "run_times": {"this_property": ["r²SCAN+U single point with band energies, 8 runs (18 atoms, 600 k-points, spin-polarised): from 23 s (bands at 140 k-points) to 47 s (bands at 442 k-points) on 16 vCPUs (AMD EPYC), summing to 5.2 min.", "BoltzTraP2, band interpolation and Boltzmann transport, 4 runs (18 atoms, 9 bands): from 4 s (72 irreducible k-points) to 8 s (884 irreducible k-points) on 4 vCPUs (AMD EPYC), summing to 21 s.", "Together these used 84 vCPU-minutes."]}}